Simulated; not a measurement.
{"formula": "K3Ge(OH)S3·H2O", "space_group": "P-1", "property": "band gap", "method": {"name": "HSE06, without phonons or spin–orbit coupling, but for the values that name the coupling", "program": "dft"}, "notes": ["Coordinates of k are in the reciprocal axes of the conventional cell."], "structure": {"cell": {"a": 6.683, "b": 7.471, "c": 10.013, "alpha": 87.54, "beta": 82.14, "gamma": 69.63}, "sites": [["K", "2i", 0.1111, 0.3785, 0.2272], ["K", "2i", 0.2524, 0.7367, 0.4432], ["K", "2i", 0.2597, 0.8573, 0.0594], ["Ge", "2i", 0.3062, 0.1111, 0.7253], ["O", "2i", 0.3997, 0.0032, 0.2915], ["O", "2i", 0.4577, 0.5071, 0.2101], ["H", "2i", 0.3556, 0.0796, 0.3751], ["H", "2i", 0.4365, 0.4328, 0.8279], ["H", "2i", 0.4462, 0.6199, 0.7652], ["S", "2i", 0.1645, 0.8863, 0.7432], ["S", "2i", 0.2293, 0.2967, 0.5506], ["S", "2i", 0.2292, 0.271, 0.9148]], "relaxed_in": "r²SCAN", "starting_structure": "a calculated one from the Materials Project"}, "values": {"band_gap_eV": 4.28, "gap_type": "indirect", "valence_top_at": "zone-boundary point k = (0, 0.5, 0)", "conduction_bottom_at": "Γ", "least_direct_gap_eV": 4.37, "least_direct_gap_at": "Γ", "band_gap_with_spin_orbit_eV": 4.28}, "measured": ["Measured: band gap 3.7 eV (triclinic)."], "ground_state": {"method": "r²SCAN", "program": "dft", "energy_above_hull_meV_per_atom": 0, "band_gap_eV": 3.63, "magnetic_order": "none"}, "notes_on_the_results": {"notes": ["Spin–orbit coupling doesn't change the gap in r²SCAN on this structure, and so is taken not to change HSE06's."], "on_the_method": {"known_error": "In our tests on crystals other than halides to which it gave 4 to 6 eV, HSE06 missed 14 measured band gaps by 0.4 eV on average, nearly always too narrow, and 28 edges of absorption by as much, either way."}}, "run_times": {"this_property": ["HSE06 single point with band energies (24 atoms, 12 k-points, bands at 6 k-points): 26 s on 16 vCPUs (AMD EPYC).", "r²SCAN+SOC single point with band energies (24 atoms, 24 k-points, with a search for the band edges over many further k-points): 22 s on 16 vCPUs (AMD EPYC).", "Together these used 13 vCPU-minutes.", "Of these, the runs added for a study of the band edges with spin–orbit coupling (methods run: r²SCAN+SOC) used 5.9 vCPU-minutes.", "A calculation may also rest on runs that weren't added for it."]}}